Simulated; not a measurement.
{"material": "amorphous Ge₁₃Ga₈Te₄₁.₁Se₃₇.₉", "family": "chalcogenide glasses", "design": {"Ge": 13, "As": 0, "Sb": 0, "Si": 0, "Ga": 8, "chalcogens": {"Te": 52, "Se": 48}}, "nominal_atomic_percent": {"Ge": 13, "Ga": 8, "Te": 41.08, "Se": 37.92}, "method": "A learned potential (a NEP fitted to r²SCAN-D3) cooled 16 melts of about 400 atoms from 1400 K at 0.5 K/ps in LAMMPS. The melts were cooled under 0.1 GPa, which was then released. The densities and neighbours are the potential's, at 300 K, over the 16 that stayed amorphous. The mean coordination counts an atom's neighbours, which lie within 1.18 times the sum of the covalent radii. The neighbours are counted in the same way. The rest are means over small cells, which the potential quenched faster. r²SCAN-D3 in the DFT code relaxed the atoms without spin, in a cell whose volume the potential had set, and HSE06 was run on the result. A gap lies between a cell's highest filled and lowest empty levels at Γ. The gap without tail states leaves about four orbitals per hundred atoms out of each band. The formation energy is from the elements' crystals, with no correction. The quench is many orders of magnitude faster than any real melt's, and the glass has no hydrogen or pores, so a deposited film may be denser or lighter. This composition may crystallise or unmix when it is really melted. In tests r²SCAN-D3 lowered the potential's resting cells by 20 to 75 meV/atom, so the potential's structures are approximate.", "check_against_measurements": {"summary": "This method's density was compared with 44 bulk chalcogenide glasses. It was 5% low on average and 12% low at worst, and a change between any two was off by 4.4% (root mean square). Between like glasses of one series it did no better than keeping the volume of an atom constant. The error follows the composition, for a reason that is unchecked. Ge–As–Se glasses with at most 25% Ge and at least 60% Se were 6 to 10% too light and GeS₂ 12%, while selenides with 33 to 40% Ge were within 2%, glasses with Ga within about 3%, and tellurides 0 to 5% too light. The number density is the same quantity over the known mean mass, so it has the same errors. No deposited film was compared, and nor was any gap, formation energy or coordination number.", "properties": {"density": {"bar": "met", "least_change_taken_as_resolved": "13%"}, "number density": {"bar": "met", "least_change_taken_as_resolved": "13%"}}}, "density_g_per_cm3": {"mean": 4.881, "standard_error": 0.009}, "atoms_per_nm3": {"mean": 30.184, "standard_error": 0.058}, "mean_coordination": {"mean": 2.516, "standard_error": 0.003}, "formation_energy_ev_per_atom": {"mean": -0.121, "standard_error": 0.005}, "r2scan_gap_ev": {"mean": 0.336, "standard_error": 0.103}, "r2scan_gap_without_tail_states_ev": {"mean": 1.184, "standard_error": 0.051}, "hse06_gap_ev": {"mean": 0.52, "standard_error": 0.138}, "hse06_gap_without_tail_states_ev": {"mean": 1.589, "standard_error": 0.062}, "each_glass_density_g_per_cm3": [4.84, 4.877, 4.898, 4.837, 4.89, 4.927, 4.894, 4.805, 4.903, 4.845, 4.909, 4.913, 4.84, 4.875, 4.913, 4.931], "neighbours": {"Ga": {"Ga": {"number": 0.004, "distance_angstrom": 2.877}, "Ge": {"number": 0.004, "distance_angstrom": 2.812}, "Se": {"number": 3.26, "distance_angstrom": 2.433}, "Te": {"number": 0.736, "distance_angstrom": 2.658}}, "Ge": {"Ga": {"number": 0.002, "distance_angstrom": 2.812}, "Ge": {"number": 0.014, "distance_angstrom": 2.492}, "Se": {"number": 3.099, "distance_angstrom": 2.389}, "Te": {"number": 0.871, "distance_angstrom": 2.631}}, "Se": {"Ga": {"number": 0.688, "distance_angstrom": 2.433}, "Ge": {"number": 1.062, "distance_angstrom": 2.389}, "Se": {"number": 0.021, "distance_angstrom": 2.379}, "Te": {"number": 0.325, "distance_angstrom": 2.598}}, "Te": {"Ga": {"number": 0.143, "distance_angstrom": 2.658}, "Ge": {"number": 0.276, "distance_angstrom": 2.631}, "Se": {"number": 0.3, "distance_angstrom": 2.598}, "Te": {"number": 1.431, "distance_angstrom": 2.826}}}, "small_cells": {"asked": 6, "relaxed": 6, "with_hse06": 6, "whose_relaxation_ended_early": 0, "with_crystalline_order": 0}, "run_times": ["a learned potential's quench at 0.5 K/ps in LAMMPS, 4 melts to a run, 4 runs (399 to 401 atoms): 4,072 to 4,261 s each on 4 vCPUs (Intel Xeon).", "a learned potential's quench of 6 small cells in LAMMPS (78 atoms): 204 s on 4 vCPUs (AMD EPYC).", "r²SCAN-D3 relaxation, 6 runs (77 to 81 atoms): 191 to 963 s each on 16 vCPUs (AMD EPYC, Intel Xeon).", "r²SCAN-D3 single point, 6 runs (77 to 81 atoms): 12 to 38 s each on 16 vCPUs (AMD EPYC, Intel Xeon).", "HSE06 single point, 6 runs (77 to 81 atoms): 38 to 59 s each on 16 vCPUs (AMD EPYC, Intel Xeon)."]}